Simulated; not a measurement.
{"formula": "LaB4", "space_group": "P4/mbm", "property": "relaxed structure and ground state", "method": {"name": "AM05", "program": "VASP 6.6.1", "in_general": "The crystal is relaxed with density functional theory in VASP, a plane-wave PAW code, using AM05, a GGA functional, with spin. DFT starts from a learned potential's guess (PET-MAD or PET-OMat) where that lies near the starting structure, and from the starting structure too where the guess goes far. A few collinear magnetic orders are tried wherever a moment survives, and the relaxation keeps the starting symmetry unless such an order lowers it. All this is at 0 K, for perfectly ordered crystals, without zero-point energy, spin–orbit coupling, a Hubbard U or long-range dispersion forces. VASP gives the energies, forces and stresses, and our own optimiser moves the atoms and the cell, with the stress corrected for the finite cutoff."}, "values": {"volume_Å3_per_atom": 10.93, "density_g_per_cm3": 5.54, "formation_energy_eV_per_atom": -0.585, "band_gap_eV": 0.0, "magnetic_order": "none"}, "structure": {"cell": {"a": 7.26, "c": 4.147}, "sites": [["La", "4g", 0.1848, 0.6848, 0], ["B", "4e", 0, 0, 0.2056], ["B", "4h", 0.4116, 0.9116, 0.5], ["B", "8j", 0.039, 0.1738, 0.5]], "relaxed_in": "AM05", "starting_structure": "a measured one from the Crystallography Open Database", "before_relaxation": {"space_group": "P4/mbm", "cell": {"a": 7.324, "c": 4.181}, "sites": [["La", "4g", 0.1834, 0.6834, 0], ["B", "4e", 0, 0, 0.2088], ["B", "4h", 0.4116, 0.9116, 0.5], ["B", "8j", 0.0394, 0.1743, 0.5]]}}, "measured": ["Measured at an unlisted temperature: a = 7.324 Å and c = 4.181 Å (Kato et al., Acta Crystallographica B, 1974; COD 2105437). The relaxed volume is 2.5% smaller. In the measured cell, the relaxed fractional coordinates put every atom within 0.02 Å of its measured place."], "notes_on_the_results": {"notes": ["Relaxed LaB₄: space group P4/mbm, 20 atoms in the primitive cell, 10.93 Å³ per atom, 5.54 g/cm³", "Neighbours: La has 18 B at 2.79 to 3.12 Å and 5 La (4 at 3.75 and 1 at 3.79 Å). B1 has 5 B (1 at 1.71 and 4 at 1.78 Å) and 4 La at 2.79 Å. B2 has 3 B (2 at 1.76 and 1 at 1.82 Å) and 6 La (4 at 2.95 and 2 at 3.12 Å). B3 has 5 B (1 at 1.76, 2 at 1.78 and 2 at 1.83 Å) and 4 La (2 at 2.83 and 2 at 2.89 Å).", "Formation energy: −0.585 eV per atom, from double hcp La (space group P6_3/mmc) and α-rhombohedral B (space group R-3m).", "Magnetism: no moments survive from a start with parallel spins.", "Band gap (AM05): none, as the valence and conduction bands overlap, by at least 0.61 eV. The density of states at the Fermi level, averaged over about 0.1 eV, is 0.11 per eV per atom."]}, "run_times": {"this_calculation": ["VASP, AM05 single point, 2 runs (20 atoms): 43 s (24 k-points, spin-polarised, light settings) and 65 s (216 k-points) on 32 vCPUs (Intel Xeon).", "The learned potential PET-OMat, finite-difference Hessian to precondition DFT's relaxation (20 atoms): 12 s on 4 vCPUs (AMD EPYC).", "VASP, AM05 relaxation (20 atoms, 80 k-points, 4 steps): 1.8 min on 32 vCPUs (Intel Xeon).", "VASP, AM05 single point with band energies (20 atoms, 192 k-points, bands at 286 k-points): 4.8 min on 32 vCPUs (Intel Xeon).", "Together these used 4.5 vCPU-hours."]}}